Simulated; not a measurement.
{"formula": "C19H14NOPS", "space_group": "P-1", "property": "band gap", "method": {"name": "HSE06, without phonons or spin–orbit coupling, but for the values that name the coupling", "program": "dft", "known_error": "In our tests on crystals of molecules or rare-gas atoms, HSE06's gap was 2 to 4.6 eV narrower than our G₀W₀'s and 3.8 narrower than one measured band gap, though 0.3 above one edge of absorption."}, "notes": ["Coordinates of k are in the reciprocal axes of the conventional cell."], "values": {"band_gap_eV": 4.06, "gap_type": "indirect, but nearly direct", "valence_top_at": "zone-boundary point k = (0.5, 0, 0)", "conduction_bottom_at": "zone-boundary point k = (0.5, 0, −0.5)", "least_direct_gap_eV": 4.08, "least_direct_gap_at": "zone-boundary point k = (0.5, 0, −0.5)", "band_gap_with_spin_orbit_eV": 4.06}, "structure": {"cell": {"a": 8.192, "b": 10.285, "c": 10.414, "alpha": 110.66, "beta": 89.01, "gamma": 105.67}, "sites": [["C", "2i", 0.0406, 0.0657, 0.2577], ["C", "2i", 0.1255, 0.6774, 0.3045], ["C", "2i", 0.1255, 0.565, 0.3493], ["C", "2i", 0.1248, -0.0072, 0.151], ["C", "2i", 0.1333, 0.1815, 0.3715], ["C", "2i", 0.2076, 0.8203, 0.3871], ["C", "2i", 0.2061, 0.5945, 0.477], ["C", "2i", 0.2515, 0.388, 0.9909], ["C", "2i", 0.302, 0.2625, 0.9532], ["C", "2i", 0.2873, 0.4698, 0.9066], ["C", "2i", 0.2877, 0.8501, 0.5146], ["C", "2i", 0.2862, 0.7372, 0.5607], ["C", "2i", 0.3015, 0.0351, 0.1576], ["C", "2i", 0.3098, 0.2253, 0.3787], ["C", "2i", 0.3445, 0.6288, 0.7752], ["C", "2i", 0.3877, 0.2191, 0.8345], ["C", "2i", 0.3719, 0.4257, 0.7857], ["C", "2i", 0.3937, 0.1515, 0.2714], ["C", "2i", 0.4227, 0.299, 0.7501], ["H", "2i", 0.0971, 0.9659, 0.7493], ["H", "2i", 0.0609, 0.6549, 0.2057], ["H", "2i", 0.0534, 0.9038, 0.0616], ["H", "2i", 0.0614, 0.4537, 0.2859], ["H", "2i", 0.0672, 0.2374, 0.4548], ["H", "2i", 0.1885, 0.4224, 0.0841], ["H", "2i", 0.2074, 0.9079, 0.3524], ["H", "2i", 0.2058, 0.5066, 0.5114], ["H", "2i", 0.2764, 0.1966, 0.0167], ["H", "2i", 0.3491, 0.9616, 0.5797], ["H", "2i", 0.3668, 0.9803, 0.0731], ["H", "2i", 0.3814, 0.3174, 0.4661], ["H", "2i", 0.4265, 0.1211, 0.8114], ["H", "2i", 0.4903, 0.2675, 0.659], ["P", "2i", 0.3802, 0.7897, 0.7328], ["O", "2i", 0.3111, 0.8972, 0.8387], ["N", "2i", 0.4022, 0.5184, 0.7144], ["S", "2i", 0.247, 0.6319, 0.9269]], "relaxed_in": "r²SCAN+rVV10", "starting_structure": "a measured one from the Crystallography Open Database"}, "ground_state": {"method": "r²SCAN+rVV10", "program": "dft", "energy_above_hull_meV_per_atom": 207, "band_gap_eV": 3.36, "magnetic_order": "none"}, "notes_on_the_results": {"notes": ["Spin–orbit coupling doesn't change the gap in r²SCAN on this structure, and so is taken not to change HSE06's.", "The remaining notes are on the crystal's structure and ground state.", "Its volume ends 6% smaller than in the measured structure from which it began. The calculation leaves out thermal and zero-point expansion."]}, "run_times": {"this_property": ["HSE06 single point with band energies (74 atoms, 8 k-points, bands at 4 k-points): 53 s on 32 vCPUs (Intel Xeon).", "r²SCAN single point, 2 runs (74 atoms): 24 s (12 k-points) and 50 s (60 k-points) on 16 vCPUs (Intel Xeon).", "r²SCAN single point with band energies, 2 runs (74 atoms, 12 k-points): 87 s (bands at 69 k-points) and 99 s (bands at 53 k-points) on 16 vCPUs (Intel Xeon).", "r²SCAN+SOC single point with band energies (74 atoms, 12 k-points, with a search for the band edges over many further k-points): 28 s on 16 vCPUs (AMD EPYC).", "Together these used 1.8 vCPU-hours.", "Of these, the runs added for a study of the band edges with spin–orbit coupling (methods run: r²SCAN, r²SCAN+SOC) used 77 vCPU-minutes.", "A calculation may also rest on runs that weren't added for it."]}}